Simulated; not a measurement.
{"formula": "SrSiO3", "space_group": "C2/c", "property": "core-level binding energy in X-ray photoemission", "of": {"line": "O 1s"}, "method": {"name": "HSE06 without the valence electrons' spin–orbit coupling, with a core electron taken out of one atom in a supercell of 90 atoms, and the valence electrons relaxed (ΔSCF)", "program": "dft", "known_error": "In our tests without moments, this calculation in HSE06 missed 25 measured lines of B to Ti by 0.45 eV on average, mostly on the low side."}, "notes": ["The hole leaves the supercell charged. The DFT code adds 0.71 eV for its periodic images, with the electrons' permittivity of 2.6 to 2.7 that it gives in r²SCAN.", "Counted from the valence band's top, an energy tells as much of that top as of the atom's charge, and a spectrum that is counted from the Fermi level would lie higher.", "The sites of O are numbered as the structure lists them, and a value without a site is the mean over its atoms.", "The energies are the calculation's own, with no measured line to set their scale. In the supercell, the DFT code's search for a lower state of the electrons was off. Satellites, vibrations and surfaces are left out.", "The remaining notes are on the crystal's structure and ground state.", "The gap in r²SCAN is typically 20 to 30% too narrow, by our tests."], "structure": {"cell": {"a": 12.347, "b": 7.153, "c": 10.89, "beta": 111.61}, "sites": [["Sr", "4c", 0.25, 0.25, 0], ["Sr", "8f", 0.0868, 0.2404, 0.4991], ["Si", "4e", 0, 0.8315, 0.25], ["Si", "8f", 0.1239, 0.4579, 0.2462], ["O", "4e", 0, 0.3686, 0.25], ["O", "8f", 0.0472, 0.0655, 0.8893], ["O", "8f", 0.1067, 0.3105, 0.7482], ["O", "8f", 0.127, 0.4079, 0.1049], ["O", "8f", 0.2224, 0.4058, 0.3846]], "relaxed_in": "r²SCAN", "starting_structure": "a measured one from the Crystallography Open Database"}, "values": {"binding_energy_from_the_valence_band_top_eV": 527.29, "binding_energy_from_the_valence_band_top_by_site_eV": {"O1": 528.38, "O2": 526.75, "O3": 528.39, "O4": 526.74, "O5": 526.72}, "counted_from": "the valence band's top"}, "ground_state": {"method": "r²SCAN", "program": "dft", "energy_above_hull_meV_per_atom": 0, "magnetic_order": "none"}, "notes_on_the_results": {"notes": ["The same calculation in plain r²SCAN gives a mean of 528.78 eV. Part of that difference is the core's own, and alike in all of the element's crystals."]}, "run_times": {"this_property": ["HSE06 single point (30 atoms, 15 k-points): 4.7 min on 16 vCPUs (Intel Xeon).", "r²SCAN DFPT permittivity and Born charges with their ground state (30 atoms, 24 k-points): 36 s on one H100 GPU.", "pydefect, image-charge correction: 2 s on 4 vCPUs (AMD EPYC).", "HSE06 ΔSCF core-level binding energy from a ground state and a spin-polarised core-hole run, 5 runs (90 atoms, 5 k-points): 23 to 48 min each on 32 vCPUs (AMD EPYC), summing to 3.0 h.", "r²SCAN single point (30 atoms, 15 k-points): 5 s on 4 vCPUs (AMD EPYC).", "r²SCAN ΔSCF core-level binding energy from a ground state and a spin-polarised core-hole run, 5 runs (90 atoms, 5 k-points): 56 to 71 s each on 16 vCPUs (AMD EPYC), summing to 5.3 min.", "Together these used 100 vCPU-hours and 36 s of an H100."]}}